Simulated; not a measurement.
{"material": "amorphous Fe₇₂B₁₅W₁₃", "nominal_atomic_percent": {"B": 15.0, "Fe": 72.0, "W": 13.0}, "how_its_cells_were_made": "The learned potential PET-OMat-S 1.0 cooled 4 melts of about 100 atoms (starting temperature 3200 to 4200 K) at 89 to 120 K/ps, with its pressure corrected to DFT's, to 45% of their starting temperature, and then to 300 K in a few ps. VASP, in r²SCAN at one k-point, with collinear spin from a ferromagnetic start, then relaxed each glass's atoms and volume at 0 K. So fast a quench leaves more disorder than a real glass has, and the composition may really crystallise or unmix.", "cell": "Number 2 of 4. One cell's values scatter about the glass's.", "atoms_in_the_cell": {"B": 16, "Fe": 74, "W": 13}, "structure": {"method": "A learned potential's quench, relaxed in r²SCAN by VASP.", "cubic_cell_side_angstrom": 10.572, "positions_angstrom": {"B": [[5.04, 3.51, 9.95], [6.97, 0.65, 6.85], [8.04, 10.43, 3.72], [9.02, 8.42, 6.06], [4.23, 1.14, 1.27], [6.87, 6.21, 4.58], [6.83, 3.75, 10.18], [7.43, 6.35, 8.43], [6.02, 10.55, 8.08], [0.74, 6.14, 1.11], [3.83, 10.36, 5.17], [3.04, 1.9, 2.55], [5.56, 8.51, 9.85], [9.83, 2.01, 9.22], [6.47, 8.97, 0.72], [7.5, 7.73, 1.31]], "Fe": [[8.92, 1.08, 1.78], [3.42, 3.11, 0.77], [6.02, 8.62, 2.72], [5.23, 2.25, 2.8], [5.45, 7.14, 8.38], [3.92, 1.21, 9.62], [0.34, 2.87, 7.75], [8.69, 8.74, 2.83], [3.13, 7.95, 7.01], [7.67, 7.89, 9.79], [2.05, 8.74, 4.81], [4.75, 1.11, 6.87], [7.71, 1.96, 3.82], [2.44, 1.91, 7.32], [1.03, 6.66, 6.0], [1.4, 2.55, 4.04], [0.94, 0.65, 5.69], [0.83, 1.66, 1.78], [5.17, 6.52, 5.96], [8.46, 4.21, 8.69], [3.45, 4.12, 3.39], [8.47, 9.71, 0.56], [6.56, 0.29, 1.96], [7.62, 5.65, 0.17], [9.99, 3.48, 0.24], [8.72, 0.04, 5.87], [9.58, 5.29, 2.14], [0.15, 0.5, 7.98], [8.36, 0.08, 8.79], [8.59, 2.06, 7.51], [4.43, 9.57, 0.7], [3.1, 8.44, 2.39], [0.74, 5.04, 8.08], [5.91, 4.77, 8.34], [2.97, 6.26, 4.61], [4.41, 8.47, 4.49], [5.03, 6.46, 3.3], [9.68, 4.68, 6.42], [7.19, 8.38, 4.83], [3.44, 3.49, 8.65], [8.11, 1.94, 10.29], [2.4, 0.16, 0.99], [9.54, 7.43, 1.1], [6.29, 10.55, 10.04], [0.32, 9.59, 1.99], [1.95, 9.79, 9.24], [10.07, 8.78, 9.39], [4.33, 9.57, 8.64], [1.9, 5.29, 10.08], [10.05, 6.0, 9.95], [5.35, 4.58, 1.51], [10.06, 0.67, 3.75], [5.85, 2.13, 0.54], [5.24, 9.17, 6.52], [5.5, 7.03, 0.79], [0.39, 4.78, 4.33], [1.48, 2.24, 9.85], [4.64, 3.81, 6.45], [0.45, 8.95, 6.93], [10.25, 9.04, 4.58], [6.89, 2.66, 5.94], [9.82, 3.03, 2.92], [1.41, 8.02, 0.45], [1.92, 0.19, 3.54], [1.34, 7.33, 8.57], [3.47, 7.59, 9.82], [7.37, 6.15, 2.6], [7.31, 5.43, 6.48], [2.71, 10.21, 6.92], [4.22, 10.54, 2.99], [4.32, 5.38, 10.01], [8.31, 4.34, 4.32], [10.46, 0.46, 10.49], [1.92, 3.97, 6.05]], "W": [[9.78, 2.51, 5.4], [3.23, 5.68, 7.63], [3.69, 1.98, 4.83], [1.37, 4.15, 1.94], [9.15, 6.63, 4.63], [6.24, 2.22, 8.5], [6.07, 0.27, 4.73], [7.41, 8.71, 7.49], [0.85, 7.1, 3.14], [5.85, 4.24, 4.21], [3.07, 6.07, 1.61], [7.61, 3.53, 1.82], [9.42, 6.84, 7.61]]}}, "density": {"method": "The volume that VASP's r²SCAN gave after the learned potential's quench.", "known_error": "Against 31 measured amorphous metals it was 3% high on average, and its root-mean-square error in a change was 9%.", "g_per_cm3": 9.41}}